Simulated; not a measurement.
{"formula": "Sr2Au4Ga3Sb", "space_group": "P-4m2", "property": "Mössbauer parameters", "of": {"nucleus": "121Sb"}, "method": {"name": "r²SCAN", "program": "dft", "known_error": "In our tests its isomer shifts missed 16 measured ones by 0.5 mm/s on average, and its quadrupole couplings missed 83 measured ones of various elements, three of them Sb's, by 10% in the median."}, "notes": ["The parameters are for atoms at rest. Velocities are for the γ ray of 37.13 keV. The coupling is eQVzz, for the ground level's tabulated quadrupole moment Q of −543 mb (Stone, IAEA, INDC(NDS)-0833, 2021).", "The isomer shift is against InSb, from the density at the nucleus by a straight line that is fitted to the measured shifts of 16 sites. In our tests that line put InSb itself at +0.47 mm/s, and not at zero. How well it ranks similar crystals hasn't been tested.", "Spin–orbit coupling is left out, which can move the gradients at and beside Au and Sb. In our tests it moved some heavy elements' by next to nothing, and Bi's in Bi₂Se₃ by over half."], "values": {"sites": {"Sb": {"isomer_shift_mm_per_s": -0.69, "quadrupole_coupling_mm_per_s": 4.2, "Vzz_1e21_V_per_m2": -9.58, "asymmetry": 0, "Vzz_axis": "along c"}}}, "structure": {"cell": {"a": 4.578, "c": 10.741}, "sites": [["Sr", "2g", 0, 0.5, 0.2418], ["Au", "1a", 0, 0, 0], ["Au", "1b", 0.5, 0.5, 0], ["Au", "2g", 0, 0.5, 0.6478], ["Ga", "1c", 0.5, 0.5, 0.5], ["Ga", "2g", 0, 0.5, 0.8833], ["Sb", "1d", 0, 0, 0.5]], "relaxed_in": "r²SCAN", "starting_structure": "a calculated one from the Alexandria database"}, "ground_state": {"method": "r²SCAN", "program": "dft", "energy_above_hull_meV_per_atom": 63, "magnetic_order": "none"}, "notes_on_the_results": {"notes": ["By Löwdin's projections, Sb's valence shell holds 1.61 s and 3.46 p electrons, of which the p orbital along the axis of Vzz holds 1.26 electrons, and the two across it 1.10 each on average. These counts move charge from anions to cations, so they compare only between sites with like neighbours, and to about 0.03 electron. In our tests an imbalance of under 0.2 electron followed the gradient poorly. In a few test crystals an s electron was worth about −19 mm/s of shift, and a p electron +1."]}, "run_times": {"this_property": ["r²SCAN single point with electric field gradients (10 atoms, 1,690 k-points): 42 s on 16 vCPUs (Intel Xeon).", "r²SCAN single point with electric field gradients (10 atoms, 784 k-points): 1.7 min on 4 vCPUs (Intel Xeon).", "r²SCAN single point (10 atoms, 384 k-points): 85 s on 4 vCPUs (Intel Xeon).", "Together these used 24 vCPU-minutes."]}}